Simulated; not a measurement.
{"material": "amorphous SiO₂/largely crystalline HfO₂ with an oxide layer of 75% Gd and 25% Th", "family": "dipole layers between amorphous silica and largely crystalline hafnia", "design": {"dopant": "Gd", "codopant": "Th", "share": 25}, "added_cations_1e14_per_cm2": {"Gd": 5.44, "Th": 1.81}, "method": "Learned potentials made this structure. NEP89 quenched the two films, and PET-MAD relaxed them, and then, with every mass set to 25 u, melted the middle of the stack at 5000 K, held it at 3200 K for 4.5 ps, cooled it to 1400 K in 9 ps and then to 100 K, and relaxed it. r²SCAN in VASP at 420 eV (PAW, Γ point, dipole correction) then relaxed it for up to 12 steps, towards 0.12 eV/Å. Atoms tagged 0 stayed where the potentials put them, and those tagged 2 moved as one body. A threshold shift is the vacuum step of a blank, which is the same stack with a layer of HfO₂, less this stack's. The learned potential is poor for open 4f shells, so it melted Y in place of Gd, and only the DFT relaxation tells the two apart. There Gd is trivalent, with its 4f electrons held in the core, so their levels are left out of the gap. Our DFT code has no PAW file of Eu, Gd or Yb with 4f in the core, so VASP calculated these cells. The undoped ones are our DFT code's.", "check_against_measurements": "This method missed its check: for six elements, differences between mean shifts were 0.32 V off, where 0.25 was allowed and predicting no change gives 0.44. That supports a large change's direction, and not its size. The other quantities are unchecked. Measured with Gd alone, in other stacks: about −0.35 V from a cap of unknown dose, though +0.11 V without the gate's silicon overlayer (Caraveo-Frescas et al., Applied Physics Letters, 2012). No measured shift was compared for Th.", "limits": "There is no silicon channel, gate metal or fixed charge, and the layer was put at the interface by hand. The potentials have no explicit long-range electrostatics. PET-MAD's energies favour large dipoles more than r²SCAN's do, so it probably exaggerates differences between layers. The slab's free faces can set its gap. The melt's height is fixed by an assumed volume for each oxide, which the added thickness mostly repeats.", "note": "This is one small glass. Its step scatters from glass to glass by 0.6 to 1.2 V, depending on the layer, so only the mean of many is a prediction. A state's shares are of its weight inside VASP's PAW spheres, and another division would give other shares.", "zero_of_the_shifts": "The blank only adds HfO₂ to HfO₂, which should shift nothing, yet its vacuum step lies 0.26 ± 0.05 V from that of the stack with no layer, for an unknown cause. So the zero of these shifts is unsure by about that much, and those from the blank were mostly more negative than the measured ones.", "threshold_shift_of_all_cells_V": {"mean": -0.355, "standard_error": 0.073, "cells": 128, "mean_from_the_stack_with_no_layer": -0.09}, "r2SCAN": {"vacuum_step_hafnia_less_silica_eV": -1.839, "slab_gap_eV": 3.926, "highest_filled_state_shares": {"Si": 0.02, "O": 0.97, "Hf": 0.0, "Gd": 0.01, "Th": 0.0}, "lowest_empty_state_shares": {"Si": 0.0, "O": 0.13, "Hf": 0.86, "Gd": 0.0, "Th": 0.0}, "threshold_shift_V": -0.013, "largest_force_left_eV_per_angstrom": 0.109, "dopants": {"Gd": {"effective_coordination_number": 5.21, "oxygen_bond_angstrom": 2.271, "share_of_its_oxygens_on_Si": 0.48, "share_of_its_oxygens_on_Hf": 0.52}, "Th": {"effective_coordination_number": 5.05, "oxygen_bond_angstrom": 2.332, "share_of_its_oxygens_on_Si": 0.42, "share_of_its_oxygens_on_Hf": 0.42}}, "Si_O_Si_bridges": 40, "oxygens_on_one_Si": 16, "O_O_bonds": 0}, "structure_from_the_learned_potentials": {"cell_angstrom": [10.5, 10.5, 29.0], "elements": "Si Si Si O O O O O Si O O O O O O O O O Si O Si O O O Si O O O O O Si O Si O O Si Si O Si Si Si O O O Si O O O Si O O Si O Si Si O O O O O O O O Si O O O Si Si O Si Si Hf O O Hf Hf O Hf O O O O O O Hf O Hf O Hf Hf O O Hf Hf O O O O Hf O O Hf O O O O Hf Hf Hf O Hf O O O O O Hf O O O O O Hf O Hf Hf O Hf O O O Hf O Hf O O O O O Hf O O O O Gd O O O O Th Gd O O Gd O O Gd Gd O Th O O O Gd", "tags": "101000110010010110110100101010110101100011110110011011010001100101011000122122212221121222221212122211121121112211112121112121221111222221211121111111111111111111111", "positions_angstrom": [[3.821, 8.541, 12.802], [5.356, 6.507, 5.729], [5.502, 1.657, 9.073], [4.18, 5.397, 5.568], [1.628, 4.806, 5.496], [1.114, 8.47, 7.663], [2.969, 3.852, 11.67], [4.685, 2.613, 10.096], [8.049, 5.33, 5.94], [6.78, 2.412, 8.393], [1.143, 10.483, 12.339], [6.089, 2.103, 5.877], [2.906, 4.525, 7.792], [6.979, 3.082, 14.206], [0.042, 10.028, 5.864], [7.786, 5.145, 12.821], [5.402, 8.844, 12.622], [6.75, 5.894, 5.135], [3.077, 5.577, 9.015], [3.127, 9.364, 13.988], [1.043, 8.726, 6.07], [5.581, 7.99, 9.59], [2.514, 9.02, 5.511], [9.442, 9.755, 8.197], [0.605, 1.629, 9.439], [4.476, 9.098, 7.415], [3.039, 8.977, 11.406], [7.927, 3.803, 6.449], [10.331, 6.958, 13.263], [8.487, 1.21, 6.646], [1.54, 4.249, 11.01], [0.49, 4.729, 12.217], [0.017, 8.71, 8.82], [2.164, 2.769, 16.225], [3.513, 2.834, 5.855], [3.062, 2.602, 14.819], [0.853, 1.068, 13.519], [0.571, 7.324, 5.41], [4.574, 1.642, 6.228], [4.758, 7.742, 8.249], [7.089, 3.664, 12.697], [1.836, 0.621, 9.897], [6.009, 0.434, 9.906], [7.882, 2.642, 11.721], [0.358, 5.767, 5.849], [1.025, 3.099, 9.998], [0.666, 8.92, 10.279], [5.62, 6.753, 7.311], [9.351, 6.058, 8.375], [1.782, 5.544, 10.036], [9.024, 5.095, 9.599], [4.083, 9.208, 5.834], [4.36, 5.183, 9.951], [0.348, 5.52, 13.727], [9.804, 0.37, 7.068], [9.573, 7.448, 9.212], [4.896, 7.964, 5.11], [0.142, 5.61, 7.47], [4.504, 1.344, 7.833], [8.336, 10.466, 12.067], [9.921, 4.814, 14.879], [0.369, 1.413, 7.773], [4.37, 0.25, 5.41], [4.447, 3.916, 10.963], [9.456, 5.36, 5.114], [0.704, 6.195, 17.958], [3.315, 7.041, 8.415], [1.762, 9.894, 10.979], [8.963, 1.407, 11.744], [8.207, 6.273, 7.261], [3.06, 4.377, 6.169], [7.349, 2.369, 6.857], [6.005, 2.274, 18.664], [9.849, 5.206, 23.834], [6.352, 8.013, 23.89], [9.479, 7.659, 17.88], [1.103, 9.164, 23.459], [9.851, 10.456, 23.836], [8.1, 3.914, 23.463], [1.304, 3.637, 18.543], [1.101, 7.695, 22.068], [1.099, 5.17, 21.876], [2.85, 5.207, 23.83], [2.852, 5.27, 16.912], [3.995, 1.292, 14.987], [2.851, 1.331, 22.36], [2.252, 8.969, 18.459], [8.103, 9.164, 23.463], [6.348, 2.764, 23.89], [6.35, 1.328, 22.365], [1.1, 3.915, 23.458], [8.098, 2.443, 22.077], [1.695, 5.411, 14.622], [2.852, 6.581, 22.36], [8.06, 5.302, 19.735], [4.609, 10.42, 21.878], [10.046, 8.295, 16.187], [2.852, 8.017, 23.885], [4.606, 5.171, 21.878], [4.601, 3.914, 23.46], [7.591, 8.564, 18.049], [2.762, 6.051, 19.969], [1.116, 10.241, 19.695], [8.102, 7.694, 22.074], [10.009, 9.051, 19.237], [5.61, 4.086, 12.083], [8.1, 5.167, 21.88], [2.762, 7.061, 17.988], [0.951, 4.475, 16.464], [3.694, 5.838, 15.107], [4.604, 7.695, 22.072], [9.849, 1.328, 22.363], [2.61, 1.182, 20.13], [3.935, 3.917, 14.583], [9.954, 1.019, 20.217], [4.44, 1.276, 17.702], [8.1, 10.418, 21.88], [6.205, 7.858, 16.739], [6.35, 5.205, 23.837], [7.428, 7.814, 15.105], [5.219, 9.462, 16.281], [9.688, 3.502, 16.944], [1.099, 10.42, 21.876], [9.861, 2.265, 18.522], [9.854, 8.016, 23.886], [2.812, 2.185, 18.415], [4.605, 9.164, 23.461], [1.099, 2.443, 22.069], [0.798, 5.12, 19.802], [5.669, 6.084, 15.552], [6.53, 4.056, 19.484], [4.171, 3.512, 19.098], [6.352, 6.578, 22.364], [4.602, 2.445, 22.071], [9.85, 6.579, 22.362], [6.351, 10.454, 23.839], [2.852, 10.457, 23.829], [4.774, 6.783, 18.245], [2.849, 2.767, 23.884], [9.791, 6.444, 20.183], [4.82, 5.333, 19.729], [1.005, 0.999, 18.073], [9.851, 2.766, 23.888], [6.445, 6.45, 20.288], [6.576, 2.939, 16.824], [6.195, 1.265, 15.458], [9.988, 1.78, 12.988], [6.363, 1.095, 20.212], [8.081, 1.427, 18.288], [8.22, 5.934, 17.775], [2.885, 9.941, 16.013], [6.692, 9.275, 10.89], [1.944, 2.258, 13.683], [3.936, 6.947, 13.323], [8.036, 10.208, 19.661], [0.717, 0.169, 14.86], [7.909, 7.801, 12.163], [7.857, 4.406, 15.893], [6.362, 6.899, 13.384], [9.744, 1.321, 10.292], [9.146, 9.171, 14.224], [3.104, 7.683, 16.116], [9.587, 3.88, 19.777], [7.914, 0.117, 15.051], [9.19, 6.268, 11.394]]}, "structure_after_r2SCAN": {"cell_angstrom": [10.5, 10.5, 29.0], "elements": "Si Si Si O O O O O Si O O O O O O O O O Si O Si O O O Si O O O O O Si O Si O O Si Si O Si Si Si O O O Si O O O Si O O Si O Si Si O O O O O O O O Si O O O Si Si O Si Si Hf O O Hf Hf O Hf O O O O O O Hf O Hf O Hf Hf O O Hf Hf O O O O Hf O O Hf O O O O Hf Hf Hf O Hf O O O O O Hf O O O O O Hf O Hf Hf O Hf O O O Hf O Hf O O O O O Hf O O O O Gd O O O O Th Gd O O Gd O O Gd Gd O Th O O O Gd", "tags": "101000110010010110110100101010110101100011110110011011010001100101011000122122212221121222221212122211121121112211112121112121221111222221211121111111111111111111111", "positions_angstrom": [[3.836, 8.378, 12.641], [5.356, 6.507, 5.729], [5.513, 1.641, 9.066], [4.18, 5.397, 5.568], [1.628, 4.806, 5.496], [1.114, 8.47, 7.663], [3.05, 3.885, 11.658], [4.726, 2.583, 10.125], [8.049, 5.33, 5.94], [6.78, 2.412, 8.393], [1.25, 10.511, 12.204], [6.089, 2.103, 5.877], [2.906, 4.525, 7.792], [6.996, 2.897, 13.969], [0.042, 10.028, 5.864], [7.943, 5.021, 12.769], [5.418, 8.722, 12.506], [6.75, 5.894, 5.135], [3.08, 5.578, 8.999], [3.078, 9.154, 13.807], [1.043, 8.726, 6.07], [5.581, 7.934, 9.59], [2.514, 9.02, 5.511], [9.442, 9.755, 8.197], [0.695, 1.586, 9.396], [4.476, 9.098, 7.415], [3.072, 8.854, 11.247], [7.927, 3.803, 6.449], [10.519, 6.94, 13.177], [8.487, 1.21, 6.646], [1.611, 4.202, 10.984], [0.516, 4.643, 12.15], [0.017, 8.71, 8.82], [2.209, 2.613, 16.055], [3.513, 2.834, 5.855], [3.104, 2.47, 14.649], [0.877, 1.037, 13.397], [0.571, 7.324, 5.41], [4.574, 1.642, 6.228], [4.758, 7.742, 8.249], [7.176, 3.591, 12.524], [1.911, 0.519, 9.753], [6.017, 0.394, 9.867], [7.924, 2.576, 11.515], [0.358, 5.767, 5.849], [1.161, 3.028, 9.978], [0.648, 8.884, 10.285], [5.62, 6.753, 7.311], [9.351, 6.058, 8.375], [1.794, 5.523, 10.029], [9.034, 5.056, 9.561], [4.083, 9.208, 5.834], [4.394, 5.177, 9.882], [0.425, 5.464, 13.63], [9.804, 0.37, 7.068], [9.56, 7.452, 9.193], [4.896, 7.964, 5.11], [0.142, 5.61, 7.47], [4.504, 1.344, 7.833], [8.405, 10.418, 11.998], [9.964, 4.848, 14.788], [0.369, 1.413, 7.773], [4.37, 0.25, 5.41], [4.505, 3.937, 10.912], [9.456, 5.36, 5.114], [0.662, 5.999, 17.698], [3.315, 7.041, 8.415], [1.829, 9.835, 10.88], [9.014, 1.357, 11.651], [8.207, 6.273, 7.261], [3.06, 4.377, 6.169], [7.349, 2.369, 6.857], [5.908, 2.118, 18.384], [9.752, 5.006, 23.522], [6.255, 7.813, 23.577], [9.448, 7.454, 17.665], [1.006, 8.964, 23.146], [9.754, 10.256, 23.523], [8.003, 3.713, 23.151], [1.248, 3.451, 18.308], [1.004, 7.494, 21.756], [1.002, 4.97, 21.564], [2.753, 5.006, 23.518], [2.862, 5.096, 16.74], [3.964, 1.103, 14.725], [2.754, 1.13, 22.048], [2.212, 8.797, 18.234], [8.006, 8.963, 23.151], [6.251, 2.563, 23.578], [6.253, 1.127, 22.053], [1.003, 3.714, 23.146], [8.001, 2.242, 21.764], [1.777, 5.198, 14.459], [2.755, 6.38, 22.048], [7.972, 5.098, 19.45], [4.512, 10.219, 21.565], [10.107, 8.142, 16.034], [2.755, 7.816, 23.573], [4.509, 4.97, 21.566], [4.504, 3.714, 23.148], [7.566, 8.331, 17.823], [2.681, 5.869, 19.707], [1.044, 10.069, 19.406], [8.004, 7.493, 21.762], [9.971, 8.855, 18.984], [5.729, 4.185, 11.96], [8.003, 4.967, 21.568], [2.715, 6.895, 17.762], [0.958, 4.308, 16.269], [3.719, 5.676, 14.948], [4.506, 7.494, 21.76], [9.752, 1.128, 22.05], [2.527, 0.991, 19.867], [4.027, 3.757, 14.456], [9.878, 0.84, 19.923], [4.36, 1.086, 17.45], [8.003, 10.218, 21.568], [6.179, 7.676, 16.52], [6.253, 5.004, 23.525], [7.457, 7.632, 14.95], [5.213, 9.279, 16.054], [9.7, 3.281, 16.644], [1.002, 10.219, 21.564], [9.798, 2.08, 18.228], [9.757, 7.815, 23.574], [2.75, 2.014, 18.166], [4.508, 8.964, 23.148], [1.002, 2.243, 21.756], [0.71, 4.938, 19.519], [5.685, 5.916, 15.368], [6.438, 3.888, 19.186], [4.1, 3.31, 18.858], [6.255, 6.377, 22.052], [4.504, 2.244, 21.758], [9.753, 6.379, 22.049], [6.254, 10.254, 23.526], [2.755, 10.256, 23.516], [4.722, 6.629, 18.01], [2.752, 2.566, 23.572], [9.697, 6.258, 19.884], [4.744, 5.144, 19.442], [0.952, 0.822, 17.802], [9.754, 2.565, 23.575], [6.364, 6.248, 20.002], [6.508, 2.802, 16.581], [6.208, 1.098, 15.205], [10.001, 1.756, 12.908], [6.272, 0.949, 19.931], [8.006, 1.282, 18.01], [8.178, 5.734, 17.524], [2.87, 9.783, 15.82], [6.783, 9.222, 10.809], [1.94, 2.253, 13.53], [3.953, 6.78, 13.144], [7.949, 10.029, 19.348], [0.766, 0.096, 14.705], [7.998, 7.737, 12.132], [7.849, 4.282, 15.645], [6.376, 6.723, 13.208], [9.846, 1.266, 10.244], [9.186, 9.011, 14.095], [3.101, 7.497, 15.912], [9.505, 3.704, 19.455], [7.954, -0.068, 14.977], [9.326, 6.254, 11.326]]}, "run_times": ["melt and quench of 2 cells with the learned potential PET-MAD, 64 runs (165 atoms): 2,091 to 6,829 s each on 4 vCPUs (AMD EPYC, Intel Xeon).", "r²SCAN relaxation in VASP, 128 runs (165 atoms): 1,042 to 4,880 s each on 16 vCPUs (AMD EPYC, Intel Xeon).", "HSE06 single point in VASP, 4 runs (165 atoms): 1,781 to 2,546 s each on 16 vCPUs (AMD EPYC)."]}